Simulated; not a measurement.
{"formula": "Ni2Sc2O7", "space_group": "Fd-3m", "property": "point defect", "of": {"defect": "Zr on Sc's site"}, "method": {"name": "DD-RSH-CAM supercell at one k-point, with the atoms held where r²SCAN left them after a search in PBEsol, and corrected for its size", "program": "VASP 6.6.1, with our DFT code for the band gap and the permittivities, and pydefect 0.10.1 for the correction", "known_error": "Seventeen donors' levels were 0.19 eV from measured ones on average, but the six deeper than 0.1 eV were 0.4 off and the worst 1.7."}, "notes": ["Charges from +1 to −1 were calculated, in a supercell of 88 atoms whose images lie 9.4 Å apart. There, at one mean-value k-point, away from Γ, VASP relaxed ten defect structures with PBEsol, and then, with r²SCAN, the best at each charge that the defect held. A relaxation stops, often at its first step in the second functional, once it is predicted to gain under 4 meV more in the first or 8 meV in the second, and that gain is counted. One that runs out of steps may have up to 50 meV left. The size correction (after Kumagai and Oba) uses a static permittivity of 22.", "Only the nearest neighbours are listed, so longer bonds may be left out. The host's Ni may turn high-spin beside a defect, which wasn't sought, so lower states may have been missed."], "caution": "Some of these results are doubtful; see the notes after them.", "values": {"host_band_gap_eV": 2.36, "stable_charges": null, "transition_levels": null}, "structure": {"origin_choice": 2, "cell": {"a": 9.449}, "sites": [["Ni", "16c", 0, 0, 0], ["Sc", "16d", 0.5, 0.5, 0.5], ["O", "8b", 0.375, 0.375, 0.375], ["O", "48f", 0.335, 0.125, 0.125]], "relaxed_in": "r²SCAN", "starting_structure": "a guess, made by putting other elements into another crystal's structure, and relaxing or resizing it with learned potentials"}, "ground_state": {"method": "r²SCAN", "program": "our DFT code", "energy_above_hull_meV_per_atom": 0, "magnetic_order": "none"}, "notes_on_the_results": {"notes": ["VASP then ran DD-RSH-CAM on two of the defect's structures and on the perfect cell, with the atoms held. Those are the states that were stable in r²SCAN or might become so, with any other spin that lay lowest in PBEsol but that neither of the two could hold, and the hybrid hasn't tested any other charge. The valence-band top is the perfect cell's highest level, moved by r²SCAN's step from its k-point to the true top, and the gap of 2.4 eV is DD-RSH-CAM's by our DFT code. DD-RSH-CAM's share of exact exchange falls from 100% at short range to 9% at long range, which is the inverse of the crystal's electronic permittivity, and is half way between at 0.3 Å. Where a band edge is made of d levels whose shell isn't full, DD-RSH-CAM's gap can be far too wide: by 1 to 3 eV in the monoxides from MnO to NiO (Liu et al., 2020, J. Phys.: Condens. Matter 32, 015502). In our tests it is 0.7 eV too wide in TiO₂, whose shell is empty, and in LiCoO₂, whose cobalt has no moment, it is 6.5 eV where HSE06 gives 4.2.", "The defect seems to be neutral at every Fermi level, with no level found in the gap. No positive state was found to be stable in the gap. No negative state was found to be stable in the gap.", "Counting from the valence-band top, the study from r²SCAN's energies, in HSE06's gap of 2.0 eV, has (+1/0) shallow, about 0.032 eV from the conduction-band bottom by a hydrogen-like model.", "At a charge of 0, with one unpaired electron, it has 8 O at 2.05 to 2.26 Å, where Sc had 8 O at 2.05 to 2.29 Å.", "At a charge of 0, DD-RSH-CAM leaves a force of 1.4 eV/Å, net of any in the perfect cell, on an atom, so that state might gain up to some tenths of an eV by relaxing.", "Where Zr has a partly filled d or f shell, its levels are less sure, since its structures and spins come from semilocal functionals, and a hybrid too can misplace such a shell. At a charge of 0 the host's own atoms have taken moments in the hybrid, which the runs without spin lack. That can make it far too stable, so these levels and energies can't be trusted. At a charge of −1 the extra electrons spread widely from each of the search's usual starting structures that settled in PBEsol, whose conduction band lies too low. So four distorted starting structures were relaxed again at a k-point where that band lies 0.27 eV higher. None gave a settled structure with those electrons localised in the gap. A DX centre isn't ruled out.", "The remaining notes are on the crystal's structure and ground state.", "At its size, the gap in r²SCAN is typically 20 to 40% too narrow, by our tests, and can be under half the real one."]}, "run_times": {"this_property": ["Our DFT code, r²SCAN DFPT permittivity and Born charges with their ground state (22 atoms, 5×5×5 k-mesh, further k-points of its own for the field's response): 26 s on 16 vCPUs (AMD EPYC).", "Our DFT code, RPA@r²SCAN dielectric matrix at one q-point with its ground state (22 atoms, 4 k-points, 880 empty bands, 150 eV screening cutoff): 15 s on 16 vCPUs (AMD EPYC).", "Our DFT code, DD-RSH-CAM single point (22 atoms, 4×4×4 k-mesh): 27 s on 16 vCPUs (AMD EPYC).", "Our DFT code, r²SCAN single point (22 atoms, 4×4×4 k-mesh): 8 s on 4 vCPUs (Intel Xeon).", "Our DFT code, HSE06 single point (22 atoms, 4×4×4 k-mesh): 49 s on 16 vCPUs (Intel Xeon).", "Our DFT code, r²SCAN single point with band energies (22 atoms, 5×5×5 k-mesh, bands at 4 k-points): 10 s on 4 vCPUs (Intel Xeon).", "Our DFT code, r²SCAN DFPT Γ-point phonons, permittivity and Born charges with their ground state (22 atoms, 5×5×5 k-mesh, further k-points of its own for the field's response): 97 s on 16 vCPUs (Intel Xeon).", "pydefect, finite-size charge corrections, 10 runs: 2 s each on 4 vCPUs, summing to 20 s.", "Its runs, timed or not, include those on the perfect crystal, and the semilocal search for the defect's structures."]}}